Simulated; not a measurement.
{"material": "P4₂/mnm RuO₂(100) on Fd-3m LaRu₂(110)", "family": "joints between two conductors", "design": {"substrate": "LaRu2", "film": "RuO2", "fit": 1}, "method": "One abrupt interface between two stoichiometric slabs in vacuum, at 0 K, with the film strained to the substrate. Indices are on the axes of each space group's standard setting. Each crystal was relaxed beforehand in r²SCAN+rVV10 in VASP. The learned potential PET-MAD ranked its faces and endings, and with D3 chose the arrangement, and but for magnetic metals and some other magnets set the film's thinning and inner displacements and each slab's far face, which DFT holds as they are. r²SCAN+rVV10 in our DFT code (PAW, 480 eV, dipole correction) relaxed up to 6 Å on each side of the interface, and the same atoms of each slab alone, for up to three pairs of endings. The values are those of the pair with the highest work of separation less the cost of its two cuts, which is the potential's less what the bare slabs gain in DFT.", "check_against_measurements": {"summary": "The works were compared with published values for 30 pairs. The 6 pairs of solid elements, whose values rest on estimated surface energies, were 0.27 J/m² off (root mean square), but the 24 of a metal on a carbide, nitride or boride, mostly measured as liquid drops and then raised by 28% (the median by which the solid metals' calculated surface energies exceed their liquids' measured surface tensions), were 1.3 J/m² too high on average, and their differences hardly beat predicting none (1.15 against 1.26 J/m²). The work functions of 41 faces, nearly all of elements, were 0.31 eV off, and 0.11 eV too low on average. Works between other compounds, and the distance, are unchecked. About a fifth of the library was added after this comparison: most of its magnets, ordered alloys and semimetals, every crystal of over 24 atoms, and those with Pr, Nd or a noble gas.", "properties": {"work of separation": {"bar": "missed, with an error in a change of 1.18 J/m², against a bar of 0.45 and 1.44 for predicting no change", "least_change_taken_as_resolved": "1.45 J/m²"}, "contact potential": {"bar": "missed, with an error in a change of 0.41 eV, against a bar of 0.30 and 0.82 for predicting no change", "least_change_taken_as_resolved": "0.45 eV"}}}, "warnings": ["Nothing tests how far the two crystals would react in time, or whether this interface could be grown. Other faces, endings or oxygen contents can give very different values."], "caution": "Some of these results are doubtful; see the notes after them.", "substrate": {"formula": "LaRu2", "space_group": "Fd-3m", "lattice_lengths_A": [7.657, 7.657, 7.657], "face": "(110)", "cells_in_the_ending": 1, "outer_planes_before_relaxing": "La₂Ru₂, Ru₂ at 1.4 Å, La₂Ru₂ at 2.7 Å", "on_the_relaxed_bare_face": "each element's outermost atom lies at a depth of 0.0 Å for La and 0.6 Å for Ru", "bare_work_function_eV": 2.74}, "film": {"formula": "RuO2", "space_group": "P4_2/mnm", "lattice_lengths_A": [4.469, 4.469, 3.11], "face": "(100)", "cells_in_the_ending": 1, "outer_planes_before_relaxing": "O, Ru at 0.9 Å, O at 1.7 Å, O at 2.2 Å", "on_the_relaxed_bare_face": "each element's outermost atom lies at a depth of 0.0 Å for O and 0.9 Å for Ru", "note": "The lattice lengths are the unstrained crystal's, and the bare levels the strained film's.", "bare_work_function_eV": 5.8}, "fit": "3 cells of RuO₂(100) on 1 of LaRu₂(110), with [01-1] along [1-10], in 41.5 Å² and 84 atoms; the film is strained by +0.5% and −1.1% in the plane and +0.2% along its normal", "values": {"work_of_separation_J_per_m2": 4.04, "shortest_distance_across_A": 1.98, "contact_potential_eV": 3.06}, "standard_errors": {}, "definitions": {"work_of_separation_J_per_m2": "The energy to part the interface into two relaxed slabs, with the film still strained.", "shortest_distance_across_A": "The shortest distance between an atom of the substrate and one of the film.", "contact_potential_eV": "The film's work function less the substrate's, on the bare faces that join."}, "search": ["the learned potential PET-MAD, with D3's dispersion, relaxed 32 placings of 3 pairs of endings, and has a work of separation of 3.70 J/m² for this one", "LaRu₂ ends, before relaxing and in one cell of its face, in La₂Ru₂, Ru₂ at 1.4 Å, La₂Ru₂ at 2.7 Å", "RuO₂ ends, before relaxing and in one cell of its face, in O, Ru at 0.9 Å, O at 1.7 Å, O at 2.2 Å"], "other_endings": ["in the same DFT with LaRu₂ ending in Ru₂, La₂Ru₂ at 1.4 Å, Ru₂ at 2.7 Å, which ranks 0.55 J/m² behind: contact potential +2.08 eV and work of separation 3.48 J/m², with a bare work function of 3.72 eV for LaRu₂ and O–Ru nearest across (its joined cell's furthest atom, of Ru, moved 1.19 Å)", "in the same DFT with LaRu₂ ending in Ru, La₂Ru₂ at 1.4 Å, Ru₂ at 2.7 Å (the cut goes through a plane of Ru₂, and leaves it partly filled, with Ru), which ranks 0.81 J/m² behind: contact potential +2.51 eV and work of separation 3.20 J/m², with a bare work function of 3.30 eV for LaRu₂ and O–Ru nearest across (its joined cell's furthest atom, of Ru, moved 0.99 Å)"], "bonding": "shortest distance across 1.98 Å (O–Ru, the film's atom first); contacts within 1.17 times their covalent radii and 0.7 Å of both atoms' shortest: O–Ru 7.2 per nm² at 1.98–2.14 Å, O–La 24.1 per nm² at 2.30–2.93 Å, Ru–Ru 4.8 per nm² at 2.54–2.82 Å, Ru–La 4.8 per nm² at 2.91–2.99 Å", "structure": {"cell_A": [[5.415, 0.0, 0.0], [0.0, 7.657, 0.0], [0.0, 0.0, 40.32]], "symbols": "Ru Ru La La Ru Ru Ru Ru La La Ru Ru Ru Ru La La Ru Ru Ru Ru La La Ru Ru Ru Ru La La Ru Ru O Ru O O Ru O O Ru O O Ru O O Ru O O Ru O O Ru O O Ru O O Ru O O Ru O O Ru O O Ru O O Ru O O Ru O O Ru O O Ru O O Ru O O Ru O", "substrate_atoms": 30, "positions_from_the_learned_potential_A": [[2.74, 6.57, 7.0], [0.05, 3.0, 7.01], [2.73, 2.1, 7.53], [0.03, 7.48, 7.53], [1.38, 4.8, 8.04], [4.09, 4.78, 8.04], [0.02, 2.65, 9.38], [2.73, 6.92, 9.37], [0.01, 5.77, 10.65], [2.72, 3.82, 10.65], [4.08, 0.97, 10.6], [1.37, 0.95, 10.61], [2.71, 6.7, 12.08], [0.0, 2.87, 12.08], [2.71, 1.91, 13.44], [0.0, 0.0, 13.44], [1.35, 4.79, 13.44], [4.06, 4.79, 13.44], [0.04, 2.84, 14.72], [2.71, 6.62, 14.82], [5.4, 5.83, 16.1], [2.79, 3.75, 16.16], [3.95, 1.09, 16.29], [1.35, 1.15, 16.33], [2.66, 6.73, 17.28], [0.03, 2.8, 17.54], [2.37, 2.47, 19.83], [5.27, 7.53, 19.35], [1.18, 4.92, 18.53], [3.7, 5.08, 18.8], [3.05, 4.97, 33.32], [4.42, 5.92, 32.4], [4.3, 4.09, 31.55], [3.38, 6.66, 31.02], [1.78, 5.87, 30.15], [0.18, 5.09, 29.27], [2.89, 5.09, 28.78], [4.47, 5.88, 27.9], [4.24, 4.14, 26.99], [3.34, 6.69, 26.56], [1.77, 5.89, 25.67], [0.19, 5.09, 24.79], [2.88, 5.12, 24.29], [4.52, 5.83, 23.4], [4.27, 4.06, 22.63], [3.46, 6.39, 21.8], [1.79, 5.79, 20.91], [5.34, 5.0, 20.09], [4.86, 7.52, 33.32], [0.81, 0.81, 32.4], [0.69, 6.64, 31.55], [5.18, 1.55, 31.02], [3.58, 0.77, 30.15], [1.99, 7.64, 29.27], [4.69, 7.64, 28.78], [0.86, 0.77, 27.9], [0.63, 6.7, 26.99], [5.14, 1.58, 26.56], [3.58, 0.78, 25.66], [2.02, 7.64, 24.77], [4.71, 7.61, 24.31], [0.89, 0.73, 23.44], [0.7, 6.61, 22.44], [5.14, 1.51, 22.12], [3.58, 0.6, 21.62], [2.03, 0.1, 20.15], [1.25, 2.42, 33.32], [2.61, 3.37, 32.4], [2.49, 1.53, 31.55], [1.57, 4.11, 31.02], [5.39, 3.32, 30.15], [3.79, 2.54, 29.27], [1.08, 2.54, 28.78], [2.67, 3.33, 27.9], [2.43, 1.59, 26.99], [1.53, 4.14, 26.56], [5.36, 3.33, 25.66], [3.74, 2.55, 24.78], [1.04, 2.54, 24.28], [2.61, 3.37, 23.42], [2.27, 1.72, 22.34], [1.62, 4.01, 21.74], [5.12, 3.19, 21.17], [5.36, 2.25, 19.44]], "relaxed_positions_A": [[2.74, 6.57, 7.0], [0.05, 3.0, 7.01], [2.73, 2.1, 7.53], [0.03, 7.48, 7.53], [1.38, 4.8, 8.04], [4.09, 4.78, 8.04], [0.02, 2.65, 9.38], [2.73, 6.92, 9.37], [0.01, 5.77, 10.65], [2.72, 3.82, 10.65], [4.08, 0.97, 10.6], [1.37, 0.95, 10.61], [2.71, 6.7, 12.08], [0.0, 2.87, 12.08], [2.71, 1.91, 13.44], [0.0, 0.0, 13.44], [1.35, 4.79, 13.44], [4.06, 4.79, 13.44], [0.18, 2.87, 14.78], [2.74, 6.57, 14.82], [5.51, 5.82, 16.11], [2.96, 3.63, 16.16], [4.16, 0.9, 16.3], [1.24, 1.08, 16.42], [2.8, 6.89, 17.29], [0.16, 2.85, 17.66], [2.39, 2.43, 19.98], [5.18, 7.5, 19.96], [1.24, 4.82, 18.54], [3.71, 5.12, 18.72], [2.96, 5.1, 33.3], [4.33, 6.05, 32.38], [4.21, 4.22, 31.53], [3.29, 6.79, 31.0], [1.69, 6.0, 30.13], [0.09, 5.22, 29.25], [2.8, 5.22, 28.76], [4.38, 6.01, 27.88], [4.15, 4.27, 26.97], [3.25, 6.82, 26.54], [1.67, 6.03, 25.63], [0.09, 5.25, 24.78], [2.79, 5.26, 24.22], [4.47, 5.89, 23.31], [4.34, 4.06, 22.71], [3.7, 6.18, 21.52], [1.92, 5.75, 20.81], [5.38, 5.02, 20.05], [4.77, 7.65, 33.3], [0.72, 0.94, 32.38], [0.6, 6.77, 31.53], [5.09, 1.68, 31.0], [3.49, 0.9, 30.13], [1.9, 7.77, 29.25], [4.6, 7.77, 28.76], [0.77, 0.9, 27.88], [0.54, 6.82, 26.97], [5.05, 1.71, 26.54], [3.43, 0.93, 25.68], [1.85, 7.8, 24.79], [4.41, 7.83, 24.06], [0.79, 0.87, 23.37], [0.71, 6.69, 22.35], [4.95, 1.46, 21.92], [3.35, 0.25, 22.29], [2.29, 0.16, 20.35], [1.16, 2.55, 33.3], [2.52, 3.5, 32.38], [2.4, 1.66, 31.53], [1.48, 4.23, 31.0], [5.3, 3.45, 30.13], [3.7, 2.66, 29.25], [0.99, 2.66, 28.76], [2.58, 3.46, 27.88], [2.34, 1.72, 26.97], [1.44, 4.26, 26.54], [5.27, 3.46, 25.64], [3.64, 2.69, 24.81], [0.93, 2.68, 24.23], [2.58, 3.48, 23.43], [2.28, 1.8, 22.46], [1.61, 4.03, 21.73], [5.11, 3.3, 21.12], [5.03, 2.23, 19.46]], "largest_force_eV_per_A": 0.037}, "notes_on_the_results": {"warnings": ["The joined cell has rearranged, moving an atom of La in LaRu₂ by 1.3 Å and an atom of O in RuO₂ by 1.6 Å, and another search could end elsewhere.", "The crystals have begun to react or mix, and the values include that. These atoms have lost at least half of their shortest bonds to their own crystal, and are bonded to the other: 1 O of RuO₂ (from Ru to Ru)."]}, "run_times": ["structure search with the learned potential PET-MAD and D3 (84 atoms): 285 s on 16 vCPUs (AMD EPYC).", "r²SCAN+rVV10 relaxation of a slab in our DFT code, 8 runs (30 to 84 atoms): 53 to 1,152 s each on 16 vCPUs (AMD EPYC, Intel Xeon).", "r²SCAN+rVV10 single point of a slab in our DFT code, 7 runs (30 to 84 atoms): 42 to 178 s each on 16 vCPUs (AMD EPYC, Intel Xeon)."]}